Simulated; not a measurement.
{"formula": "Pr2SiO4(CN2)", "space_group": "P-1", "property": "electronic permittivity and Born charges", "method": {"name": "HSE06 perturbation theory, with the ions held, on the structure from r²SCAN", "program": "our DFT code", "known_error": "In our tests of HSE06 on 19 crystals without moments, the electronic permittivity was typically 2% from the measured one, and at worst 35% too low, but no tested crystal had 4f in the core."}, "notes": ["The indices and the reflectance, at normal incidence, hold well below the gap and above the vibrations, and the polarisability is by Clausius and Mossotti's relation. A single permittivity is a mean over directions, and the single index and the reflectance follow from the mean electronic permittivity. The principal indices are listed lowest first, and the birefringence is their spread.", "Tensors have x along a and y in the plane of a and b, and a Born tensor is that of the atom at its site's listed position, with a row for each direction of the field. An element's sites are numbered in the structure's order.", "The structure's stability wasn't tested in HSE06.", "The remaining notes are on the crystal's structure and ground state.", "Pr is calculated as trivalent, with its 4f electrons held in the core, so their moment and levels are left out. Its PAW file is pslibrary's, regenerated with an added f projector that was set by agreement with VASP.", "Pr's filled 4f level can really lie above the anions' bands, and narrow the gap greatly.", "The gap in r²SCAN is usually too narrow, unless a real 4f level lies inside it."], "caution": "Some of these results are doubtful; see the notes after them.", "values": {"electronic_permittivity": 3.6, "refractive_index": 1.9, "principal_refractive_indices": [1.801, 1.824, 2.059], "birefringence": 0.259, "reflectance_below_the_gap": 0.096, "electronic_polarisability_Å3_per_formula_unit": 15.1, "electronic_permittivity_tensor": [[3.85, 0.39, 0.23], [0.39, 3.57, 0.21], [0.23, 0.21, 3.38]], "born_charges_e": [{"site": "Pr1", "mean": 4.06, "tensor": [[4.16, 0.48, 0.17], [0, 4.15, 0.46], [-0.16, 0.44, 3.86]]}, {"site": "Pr2", "mean": 4.03, "tensor": [[4.15, -0.21, -0.05], [0.3, 3.81, -0.08], [0.31, -0.05, 4.12]]}, {"site": "Si", "mean": 3.06, "tensor": [[3.35, -0.03, 0.27], [0.12, 2.82, 0.14], [0.31, 0.17, 3.01]]}, {"site": "C", "mean": 1.79, "tensor": [[2.91, 2.5, 1.43], [2.34, 1.84, 1.09], [1.31, 1.09, 0.61]]}, {"site": "O1", "mean": -2.08, "tensor": [[-2.21, 0.03, 0.13], [0.07, -2.05, -0.45], [0.18, -0.49, -1.97]]}, {"site": "O2", "mean": -2.1, "tensor": [[-2.24, -0.1, -0.13], [-0.1, -1.93, 0.02], [-0.12, 0.01, -2.13]]}, {"site": "O3", "mean": -2.15, "tensor": [[-2.1, -0.31, -0.12], [-0.49, -2.47, -0.35], [-0.14, -0.29, -1.89]]}, {"site": "O4", "mean": -2.07, "tensor": [[-2.12, 0.07, -0.47], [0.08, -1.29, 0.19], [-0.45, 0.21, -2.78]]}, {"site": "N1", "mean": -2.24, "tensor": [[-3.0, -1.06, -0.61], [-1.22, -2.53, -0.58], [-0.69, -0.58, -1.19]]}, {"site": "N2", "mean": -2.29, "tensor": [[-2.9, -1.37, -0.61], [-1.11, -2.34, -0.45], [-0.56, -0.51, -1.64]]}]}, "structure": {"cell": {"a": 6.485, "b": 6.746, "c": 6.784, "alpha": 86.23, "beta": 72.9, "gamma": 74.18}, "sites": [["Pr", "2i", 0.0455, 0.1786, 0.2149], ["Pr", "2i", 0.4362, 0.2637, 0.6696], ["Si", "2i", 0.457, 0.7988, 0.8126], ["C", "2i", 0.0637, 0.6786, 0.3052], ["O", "2i", 0.2252, 0.9836, 0.8852], ["O", "2i", 0.3632, 0.1111, 0.372], ["O", "2i", 0.3866, 0.6333, 0.697], ["O", "2i", 0.4116, 0.2728, 0.0182], ["N", "2i", 0.0217, 0.4334, 0.76], ["N", "2i", 0.1407, 0.7979, 0.3735]], "relaxed_in": "r²SCAN", "starting_structure": "a calculated one from the Materials Project"}, "ground_state": {"method": "r²SCAN", "program": "our DFT code", "energy_above_hull_meV_per_atom": 0, "magnetic_order_without_4f_moments": "none"}, "notes_on_the_results": {"notes": ["The field's k-mesh was a little too coarse. So HSE06's response is corrected by two thirds of the change that r²SCAN shows from that mesh to a converged one, since HSE06's electronic permittivity changed by about that share in our tests. Uncorrected, the mean electronic permittivity is 3.58."]}, "run_times": {"this_property": ["Our DFT code, HSE06 single point (20 atoms, 12 k-points): 43 s on 16 vCPUs (AMD EPYC).", "Our DFT code, HSE06 DFPT permittivity and Born charges with their ground state (20 atoms, 12 k-points): 6.6 min on 16 vCPUs (AMD EPYC).", "Our DFT code, r²SCAN DFPT permittivity and Born charges with their ground state, 2 runs (20 atoms): 30 s (12 k-points) and 1.8 min (36 k-points, 4×4×4 k-mesh for the field's response in a reduced basis) on 16 vCPUs (AMD EPYC).", "Together these used 2.6 vCPU-hours."]}}